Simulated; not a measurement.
{"formula": "Mg2AuInS4", "space_group": "I-42m", "property": "spin–orbit splittings at the band edges", "method": {"name": "r²SCAN with spin–orbit coupling", "program": "dft", "known_error": "In our tests on 11 semiconductors with no atom heavier than tellurium, r²SCAN's split-off energies were typically 5% under the measured ones (in Carrier and Wei, arXiv:cond-mat/0403409), while its gaps are usually too narrow, and its spin splittings have had only one test against measurement (Sakano et al., arXiv:1205.3005)."}, "notes": ["The bands, and so the gap, were made self-consistent with spin–orbit coupling, with no atom moved.", "Coordinates of k are in the reciprocal axes of the conventional cell.", "The remaining notes are on the crystal's structure and ground state.", "The gap in r²SCAN is typically 20 to 30% too narrow, by our tests.", "With spin–orbit coupling a gap in r²SCAN is usually too narrow, so it needn't be nearer the real one than the gap without."], "values": {"r²SCAN_gap_without_the_coupling_eV": 1.57, "r²SCAN_gap_with_the_coupling_eV": 1.44, "valence_top_at": "near k = (0.02, 0, 0.02)", "conduction_bottom_at": "Γ", "valence_spin_splitting_meV": 10, "valence_spin_splitting_coefficient_α_eV_Å": 0.22, "conduction_spin_splitting_meV": 0, "conduction_spin_splitting_coefficient_α_eV_Å": 0.16}, "structure": {"cell": {"a": 5.773, "c": 11.212}, "sites": [["Mg", "4d", 0, 0.5, 0.25], ["Au", "2a", 0, 0, 0], ["In", "2b", 0, 0, 0.5], ["S", "8i", 0.2454, 0.2454, 0.3708]], "relaxed_in": "r²SCAN", "starting_structure": "a calculated one from the Alexandria database"}, "ground_state": {"method": "r²SCAN", "program": "dft", "energy_above_hull_meV_per_atom": 90, "magnetic_order": "none"}, "notes_on_the_results": {"notes": ["Without the coupling, the valence edge at Γ has three levels within 155 meV. With it, the second pair of levels there lies 137 meV lower than the first, and the third 227 meV lower. The closest fit to one threefold level has a split-off energy of 149 meV, with the reverse of the coupling's sign in p orbitals. That doesn't count as a value, since the fit misses one of the levels by 20 meV.", "Without the coupling, the conduction edge isn't a threefold level that lies clear of the other bands, so it gets no split-off energy.", "Spins at the valence edge: the band's two branches lie 10 meV apart. The edge lies 0.025 Å⁻¹ from Γ, where time reversal makes them meet, and 1.5 meV higher than the band there. Near Γ they part by 2αk, with a linear coefficient α of 0.22 eV Å across [0 0 1] and next to nothing along it. The two branches carry next to no spin. What they have is about 5% of a full spin, and its share on one axis, 50%, doesn't count.", "Spins at the conduction edge: the band's two branches lie within 1 meV of each other. Near Γ they part by 2αk, with a linear coefficient α of 0.16 eV Å across [0 0 1] and next to nothing along it. The spins turn the opposite way to k as k goes round the point, in Dresselhaus's pattern. Their component along any one axis makes up at most 50% of their squared length, with each direction of k weighted by its splitting squared. Rashba's pattern makes up 0% of the spins' squared length, with the same weights."]}, "run_times": {"this_property": ["r²SCAN+SOC single point with band energies (8 atoms, 75 k-points, with a search for the band edges over many further k-points): 19 s on 16 vCPUs (AMD EPYC)."]}}